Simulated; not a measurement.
{"formula": "Ba2V2O7", "space_group": "P-1", "property": "vacancy", "of": {"defect": "Ba vacancy", "charge": 0}, "method": {"name": "r²SCAN supercell, relaxed in a fixed cell", "program": "dft", "known_error": "In 25 pure metals the vacancy's energy was 0.3 eV from the measured one on average and up to 1.1 eV off, and five vacancies other than O's in compounds with a gap were 0.2 to 1.1 eV too low; no alloy or metallic compound was checked, and of magnetic compounds only two oxides, whose O vacancies were 0.3 and 0.9 eV too high."}, "notes": ["Only the neutral defect was calculated, though in a crystal with a gap a charged one may cost less.", "An element's sites are numbered in the order in which the structure lists them.", "The remaining notes are on the crystal's structure and ground state.", "A crystal with this formula and space group has been made, but this one began from another, predicted structure, and needn't have the same arrangement of atoms.", "In our tests on thirteen oxides of pentavalent V, the gap in r²SCAN was from 13% narrower than the measured one to 30% wider, and more often wider."], "caution": "Some of these results are doubtful; see the notes after them.", "structure": {"cell": {"a": 7.105, "b": 7.378, "c": 7.632, "alpha": 89.06, "beta": 63.13, "gamma": 84.05}, "sites": [["Ba", "2i", 0.1986, 0.4334, 0.2257], ["Ba", "2i", 0.2591, 0.8558, 0.8059], ["V", "2i", 0.2126, 0.947, 0.3433], ["V", "2i", 0.3324, 0.339, 0.7347], ["O", "2i", 0.0357, 0.8978, 0.6071], ["O", "2i", 0.1516, 0.2315, 0.9286], ["O", "2i", 0.2174, 0.4335, 0.5983], ["O", "2i", 0.2221, 0.7986, 0.1799], ["O", "2i", 0.3699, 0.1104, 0.2334], ["O", "2i", 0.3984, 0.5082, 0.8406], ["O", "2i", 0.4453, 0.8187, 0.4017]], "relaxed_in": "r²SCAN", "starting_structure": "a guess, made by putting other elements into another crystal's structure, and relaxing or resizing it with learned potentials"}, "values": {"formation_energy_with_its_atom_put_in_its_element_eV": null, "element_as": null, "change_of_net_moment_muB": null}, "ground_state": {"method": "r²SCAN", "program": "dft", "energy_above_hull_meV_per_atom": 48, "magnetic_order": "none"}, "notes_on_the_results": {"notes": ["Those differ slightly, which adds to the error of any difference between the runs, and can by itself fail a check.", "Its energy isn't settled. Of the 30 atoms over 5.0 Å away, it moves 2 by more than the 0.5 Å that is allowed. The largest such move is O's 1.01 Å, so the supercell may be too small for it, or the crystal unstable. In a supercell of 66 atoms that repeats every 10.3 Å, the calculation gave 9.60 eV for the vacancy on Ba2, against bcc Ba (space group Im-3m). A lone vacancy's energy in this crystal may be very different, so nothing here counts as a value. A learned potential (PET-OMat) gave DFT its first guess. Eight further starting structures for DFT had a new bond between two of the vacancy's anions. Those gave no clearly lower form.", "The remaining notes are on the crystal's structure and ground state.", "The crystal lies 48 meV per atom above another structure of this formula, one from the Materials Project in space group P-1 too but with its atoms arranged differently."]}, "run_times": {"this_property": ["The learned potential PET-OMat, relaxations of a supercell with a vacancy (65 atoms, 2 defect positions): 4.8 min on 16 vCPUs (AMD EPYC).", "r²SCAN relaxation in a fixed cell, 17 runs (8 k-points): from 24 s (65 atoms, 6 steps) to 10 min (65 atoms, spin-polarised, 29 steps) on 16 vCPUs, summing to 42 min.", "r²SCAN single point, 34 runs: from 11 s (22 atoms, 81 k-points) to 86 s (65 atoms, 8 k-points, spin-polarised) on 16 vCPUs, summing to 28 min.", "r²SCAN single point (22 atoms, 24 k-points): 23 s on 4 vCPUs (Intel Xeon).", "r²SCAN single point, 2 runs (65 atoms, 8 k-points, spin-polarised): 2.2 to 2.7 min each on 16 vCPUs (Intel Xeon).", "Together these used 21 vCPU-hours.", "Its runs, timed or not, include those on the perfect crystal, but not any shared ones behind its element's energy."]}}